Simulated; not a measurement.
{"formula": "CdO", "space_group": "Fm-3m", "property": "relaxed structure and ground state", "method": {"name": "vdW-DF-cx", "program": "VASP 6.6.1", "in_general": "The crystal is relaxed with density functional theory in VASP, a plane-wave PAW code, using vdW-DF-cx, a nonlocal van der Waals functional, with spin. DFT starts from a learned potential's guess (PET-MAD or PET-OMat) where that lies near the starting structure, and from the starting structure too where the guess goes far. A few collinear magnetic orders are tried wherever a moment survives, and the relaxation keeps the starting symmetry unless such an order lowers it. All this is at 0 K, for perfectly ordered crystals, without zero-point energy, spin–orbit coupling or a Hubbard U. VASP gives the energies, forces and stresses, and our own optimiser moves the atoms and the cell, with the stress corrected for the finite cutoff."}, "values": {"volume_Å3_per_atom": 12.96, "density_g_per_cm3": 8.23, "formation_energy_eV_per_atom": -1.132, "band_gap_eV": 0.0, "magnetic_order": "none"}, "structure": {"cell": {"a": 4.698}, "sites": [["Cd", "4a", 0, 0, 0], ["O", "4b", 0.5, 0.5, 0.5]], "relaxed_in": "vdW-DF-cx", "starting_structure": "a measured one from the Crystallography Open Database", "before_relaxation": {"space_group": "Fm-3m", "cell": {"a": 4.696}, "sites": [["Cd", "4a", 0, 0, 0], ["O", "4b", 0.5, 0.5, 0.5]]}}, "measured": ["Measured at an unlisted temperature: a = 4.696 Å (Zhang, Physics and Chemistry of Minerals, 1999; COD 9006671). The relaxed volume is 0.1% larger."], "notes_on_the_results": {"notes": ["Relaxed CdO: space group Fm-3m, 2 atoms in the primitive cell, 12.96 Å³ per atom, 8.23 g/cm³", "Neighbours: Cd has 6 O at 2.35 Å [CdO₆ octahedron]. O has 6 Cd at 2.35 Å. The shortest Cd–Cd distance is 3.32 Å.", "Formation energy: −1.132 eV per atom, from hcp Cd (space group P6_3/mmc) and O₂ molecules.", "Magnetism: no moments. No lower state came from starting with parallel spins.", "Band gap (vdW-DF-cx): none, as the valence and conduction bands overlap, by at least 0.45 eV. The density of states at the Fermi level, averaged over about 0.1 eV, is 0.05 per eV per atom."]}, "run_times": {"this_calculation": ["VASP, vdW-DF-cx single point, 3 runs (2 atoms, light settings): from 9 s (8×8×8 k-mesh) to 15 s (6×6×6 k-mesh, spin-polarised) on 16 vCPUs, summing to 38 s.", "The learned potential PET-OMat, finite-difference Hessian to precondition DFT's relaxation, 2 runs (2 atoms): 9 s each on 4 vCPUs (AMD EPYC).", "VASP, vdW-DF-cx relaxation, 2 runs (2 atoms, 3 steps): 37 s (16×16×16 k-mesh) and 4.1 min (12×12×12 k-mesh) on 16 vCPUs.", "VASP, vdW-DF-cx single point with band energies (2 atoms, 12×12×12 k-mesh, bands at 620 k-points): 24 s on 16 vCPUs (AMD EPYC).", "Together these used 93 vCPU-minutes."]}}